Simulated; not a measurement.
{"formula": "Fe2SnP", "space_group": "Pmmn", "property": "electric field gradients and quadrupole couplings", "method": {"name": "r²SCAN", "program": "dft", "known_error": "In our tests on 74 crystals, none a known magnet or with a U, 83 quadrupole couplings lay typically 10% from the measured ones, but small ones can be far off, and in four salts with nearly degenerate d orbitals Fe's Mössbauer splittings were mostly 1.6 to 3 times too large."}, "notes": ["The gradients are for atoms at rest. Vzz is the tensor's principal value of largest size.", "Spin–orbit coupling is left out, which can move the gradients at and beside Sn. In our tests it moved some heavy elements' by next to nothing, and Bi's in Bi₂Se₃ by over half.", "The gradients are those of the magnetic state, whose order, uneven filling of the orbitals or slight distortion can give a site a gradient or an asymmetry that the structure's symmetry forbids. Where it makes a site's atoms differ, the largest is given.", "The remaining notes are on the crystal's structure and ground state.", "r²SCAN puts the magnetic metals Cr, Fe and Co too low in energy beside many of their compounds, so one that has been made can seem unstable, most of all where that element is among its competing phases. r²SCAN puts grey tin, the reference for Sn, about 0.1 eV per atom too far below white tin, the metal (against the real difference in Mehl et al., arXiv:2010.07168). So a metal's formation energy can be about 0.1 eV too high for each Sn atom, as our fit to measured intermetallics also finds, with a wide scatter. That changes its energy above the hull only where elemental Sn is a competing phase.", "r²SCAN can give a metal moments that are too large, or that the real one lacks, and can choose the wrong order."], "caution": "Some of these results are doubtful; see the notes after them.", "values": {"sites": {"Fe": {"Vzz_1e21_V_per_m2": -5.04, "asymmetry": 0.36, "Vzz_axis": "at 30° to its shortest bond (to P)"}, "Sn": {"Vzz_1e21_V_per_m2": -11.5, "asymmetry": 0.23}, "P": {"Vzz_1e21_V_per_m2": 1.05, "asymmetry": 0.78}}}, "structure": {"origin_choice": 2, "cell": {"a": 3.362, "b": 5.613, "c": 6.331}, "sites": [["Fe", "4e", 0.25, 0.0081, 0.1849], ["Sn", "2a", 0.25, 0.25, 0.5634], ["P", "2b", 0.25, 0.75, 0.9183]], "relaxed_in": "r²SCAN", "starting_structure": "a guess, made by putting other elements into another crystal's structure, and relaxing or resizing it with learned potentials"}, "ground_state": {"method": "r²SCAN", "program": "dft", "energy_above_hull_meV_per_atom": 79, "magnetic_order": "antiferromagnetic"}, "notes_on_the_results": {"notes": ["By Löwdin's projections, Fe's d orbitals hold 6.92 electrons, and dxy + dx²−y² − (dxz + dyz)/2 − dz² is −0.10, with z along the axis of Vzz. These counts move charge from anions to cations, so they compare only between sites with like neighbours, and to about 0.03 electron. A positive imbalance makes Vzz more positive, but uneven p orbitals, which aren't counted, often outweigh it.", "At Sn and P, a coarser mesh of k-points may change the gradient by up to a quarter, or by 0.04 × 10²¹ V/m² where it is small."]}, "run_times": {"this_property": ["r²SCAN single point with electric field gradients, 2 runs (16 atoms, spin-polarised): 29 s (378 k-points) and 49 s (792 k-points) on 16 vCPUs (AMD EPYC).", "r²SCAN single point (16 atoms, 378 k-points, spin-polarised): 39 s on 16 vCPUs (AMD EPYC).", "Together these used 31 vCPU-minutes."]}}